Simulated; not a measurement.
{"formula": "KEuSiS4", "space_group": "P2_1", "property": "formation and cohesive energy", "units": {"formation energy": "eV per atom", "cohesive energy": "eV per atom"}, "notes": ["The measured volume is a single paper's, mostly at room temperature, and other papers' can differ from it by 1 or 2%.", "These energies are for 0 K, without zero-point motion, and without spin–orbit coupling unless their method names it.", "The starting structure is a measured one from the Crystallography Open Database, with 14 atoms in the primitive cell.", "Each ground state has the lowest of a few collinear magnetic orders, which needn't be the real crystal's.", "A method without structure_from relaxed the crystal itself. Its time sums all of its runs on this crystal, with any search of magnetic orders. A method with structure_from starts from that ground state, whose runs its time leaves out, and so does one with relaxed_again_from, which then relaxes the crystal by its own method. Runs on elements and free atoms, which many crystals share, are mostly left out too. Machines differ, so like runs' times can differ severalfold. K-points are counted before symmetry."], "notes_on_several_methods": [{"methods": ["LDA", "BLYP", "PBE", "PBEsol", "revPBE", "RPBE", "BEEF-vdW", "optB86b-vdW", "optB88-vdW", "PBE+D3", "rev-vdW-DF2", "revPBE+D3", "rVV10", "vdW-DF-cx", "vdW-DF2", "vdW-DF3-opt2", "LAK", "r²SCAN", "r²SCAN+D3", "r²SCAN+D4", "r²SCAN+rVV10"], "note": "The ground state's runs didn't search the filling of the open d or f shell, so a state of lower energy, perhaps with a gap, may have been missed."}], "calculated": {"the local density approximation": [{"method": "LDA", "program": "our DFT code", "notes": ["Its PAW files were made for PBE, and in tests two programs' LDA formation energies typically differed by 0.01 eV per atom, and by 0.02 in oxides."], "values": {"formation energy": -1.357}, "volume_above_measured_percent": -7.7, "magnetic_order": "antiferromagnetic, undecided", "vCPU_hours": 5.5, "longest_run": "Our DFT code, LDA single point with band energies (28 atoms, 140 k-points, bands at 131 k-points, spin-polarised): 3.1 min on 16 vCPUs (Intel Xeon)", "notes_on_the_results": {"notes": ["Its relaxed structure has space group P2_1/m."]}}], "GGAs": [{"method": "BLYP", "program": "our DFT code", "values": {"formation energy": -1.339}, "volume_above_measured_percent": 16.5, "magnetic_order": "ferromagnetic, undecided", "vCPU_hours": 4.8, "longest_run": "Our DFT code, BLYP single point (28 atoms, 120 k-points, spin-polarised): 3.2 min on 16 vCPUs (Intel Xeon)"}, {"method": "PBE", "program": "VASP 6.6.1", "values": {"formation energy": -1.297}, "volume_above_measured_percent": 7.9, "magnetic_order": "ferromagnetic, undecided"}, {"method": "PBE", "program": "our DFT code", "values": {"formation energy": -1.297}, "volume_above_measured_percent": 7.9, "magnetic_order": "ferromagnetic, undecided", "vCPU_hours": 3.8, "longest_run": "Our DFT code, PBE single point (28 atoms, 48 k-points, spin-polarised, light settings): 1.9 min on 16 vCPUs (Intel Xeon)"}, {"method": "PBEsol", "program": "our DFT code", "values": {"formation energy": -1.322}, "volume_above_measured_percent": 0.1, "magnetic_order": "ferromagnetic, undecided", "vCPU_hours": 2.9, "longest_run": "Our DFT code, PBEsol single point (28 atoms, 140 k-points, spin-polarised): 2.8 min on 16 vCPUs (Intel Xeon)"}, {"method": "PBEsol", "program": "VASP 6.6.1", "values": {"formation energy": -1.322}, "volume_above_measured_percent": -0.1, "magnetic_order": "ferromagnetic, undecided"}, {"method": "revPBE", "program": "our DFT code", "values": {"formation energy": -1.247}, "volume_above_measured_percent": 14.9, "magnetic_order": "ferromagnetic, undecided", "vCPU_hours": 3.9, "longest_run": "Our DFT code, revPBE single point with band energies (14 atoms, 240 k-points, bands at 182 k-points, spin-polarised): 3.1 min on 16 vCPUs (Intel Xeon)"}, {"method": "RPBE", "program": "our DFT code", "values": {"formation energy": -1.243}, "volume_above_measured_percent": 16.5, "magnetic_order": "ferromagnetic, undecided", "vCPU_hours": 3.8, "longest_run": "Our DFT code, RPBE relaxation (14 atoms, 120 k-points, spin-polarised, 7 steps): 2.2 min on 16 vCPUs (Intel Xeon)"}], "GGAs with dispersion forces": [{"method": "BEEF-vdW", "program": "VASP 6.6.1", "values": {"formation energy": -1.316}, "volume_above_measured_percent": 9.3, "magnetic_order": "ferromagnetic, undecided"}, {"method": "optB86b-vdW", "program": "VASP 6.6.1", "values": {"formation energy": -1.373}, "volume_above_measured_percent": 0.2, "magnetic_order": "ferromagnetic, undecided"}, {"method": "optB88-vdW", "program": "VASP 6.6.1", "values": {"formation energy": -1.402}, "volume_above_measured_percent": 1.7, "magnetic_order": "ferromagnetic, undecided"}, {"method": "PBE+D3", "program": "our DFT code", "values": {"formation energy": -1.361}, "volume_above_measured_percent": -0.8, "magnetic_order": "ferromagnetic, undecided", "vCPU_hours": 3.3, "longest_run": "Our DFT code, PBE+D3 relaxation (14 atoms, 120 k-points, spin-polarised, 7 steps): 82 s on 16 vCPUs (Intel Xeon)"}, {"method": "rev-vdW-DF2", "program": "VASP 6.6.1", "values": {"formation energy": -1.361}, "volume_above_measured_percent": 0.8, "magnetic_order": "ferromagnetic, undecided"}, {"method": "revPBE+D3", "program": "our DFT code", "values": {"formation energy": -1.387}, "volume_above_measured_percent": -2.4, "magnetic_order": "ferromagnetic, undecided", "vCPU_hours": 13, "longest_run": "Our DFT code, revPBE+D3 relaxation (56 atoms, 36 k-points, spin-polarised, 7 steps): 21 min on 16 vCPUs (Intel Xeon)"}, {"method": "rVV10", "program": "VASP 6.6.1", "values": {"formation energy": -1.359}, "volume_above_measured_percent": 2.6, "magnetic_order": "ferromagnetic, undecided"}, {"method": "vdW-DF-cx", "program": "VASP 6.6.1", "values": {"formation energy": -1.364}, "volume_above_measured_percent": -0.1, "magnetic_order": "ferromagnetic, undecided"}, {"method": "vdW-DF2", "program": "VASP 6.6.1", "values": {"formation energy": -1.41}, "volume_above_measured_percent": 10.6, "magnetic_order": "ferromagnetic, undecided"}, {"method": "vdW-DF3-opt2", "program": "VASP 6.6.1", "values": {"formation energy": -1.364}, "volume_above_measured_percent": -0.4, "magnetic_order": "ferromagnetic, undecided"}], "meta-GGAs": [{"method": "LAK", "program": "VASP 6.6.1", "values": {"formation energy": -1.457}, "volume_above_measured_percent": 5.3, "magnetic_order": "ferromagnetic, undecided"}, {"method": "r²SCAN", "program": "our DFT code", "values": {"formation energy": -1.484, "cohesive energy": 4.27}, "volume_above_measured_percent": 4.9, "magnetic_order": "ferromagnetic, undecided", "vCPU_hours": 2.9, "longest_run": "Our DFT code, r²SCAN single point with band energies (14 atoms, 240 k-points, bands at 193 k-points, spin-polarised): 86 s on 16 vCPUs (AMD EPYC)"}, {"method": "r²SCAN", "program": "VASP 6.6.1", "values": {"formation energy": -1.493, "cohesive energy": 4.28}, "volume_above_measured_percent": 4.8, "magnetic_order": "ferromagnetic, undecided"}, {"method": "r²SCAN+D3", "program": "our DFT code", "values": {"formation energy": -1.507}, "volume_above_measured_percent": 1.1, "magnetic_order": "ferromagnetic, undecided", "vCPU_hours": 3.5, "longest_run": "Our DFT code, r²SCAN+D3 single point with band energies (14 atoms, 240 k-points, bands at 29 k-points, spin-polarised): 2.1 min on 16 vCPUs (Intel Xeon)"}, {"method": "r²SCAN+D4", "program": "our DFT code", "values": {"formation energy": -1.49}, "volume_above_measured_percent": 2.5, "magnetic_order": "ferromagnetic, undecided", "vCPU_hours": 3.6, "longest_run": "Our DFT code, r²SCAN+D4 relaxation (14 atoms, 120 k-points, spin-polarised, 6 steps): 3.6 min on 16 vCPUs (Intel Xeon)"}, {"method": "r²SCAN+rVV10", "program": "our DFT code", "values": {"formation energy": -1.497, "cohesive energy": 4.42}, "volume_above_measured_percent": 1.4, "magnetic_order": "ferromagnetic, undecided", "vCPU_hours": 4.6, "longest_run": "Our DFT code, r²SCAN+rVV10 relaxation (14 atoms, 120 k-points, spin-polarised, 6 steps): 3.7 min on 16 vCPUs (Intel Xeon)"}], "hybrid functionals": [{"method": "B3LYP", "program": "our DFT code", "values": {"formation energy": -1.42}, "volume_above_measured_percent": 11.6, "magnetic_order": "ferromagnetic, undecided", "vCPU_hours": 167, "longest_run": "Our DFT code, B3LYP single point (28 atoms, 24 k-points, spin-polarised): 62 min on 32 vCPUs (Intel Xeon)", "notes_on_the_results": {"notes": ["Its formation energy is from bcc K (space group Im-3m), distorted bcc Eu (space group Cmme, antiferromagnetic in the lowest state that our search found in B3LYP), Si (space group Fd-3m) and orthorhombic S₈ (space group Fddd)."]}}, {"method": "HSE06", "program": "our DFT code", "values": {"formation energy": -1.378}, "volume_above_measured_percent": 5.2, "magnetic_order": "ferromagnetic, undecided", "vCPU_hours": 170, "longest_run": "Our DFT code, HSE06 single point (28 atoms, 24 k-points, spin-polarised): 77 min on 32 vCPUs (Intel Xeon)", "notes_on_the_results": {"notes": ["Its formation energy is from bcc K (space group Im-3m), distorted bcc Eu (space group Cmme, antiferromagnetic in the lowest state that our search found in HSE06), Si (space group Fd-3m) and orthorhombic S₈ (space group Fddd)."]}}, {"method": "HSE06+D3", "program": "our DFT code", "values": {"formation energy": -1.472}, "volume_above_measured_percent": -4.1, "magnetic_order": "ferromagnetic, undecided", "vCPU_hours": 176, "longest_run": "Our DFT code, HSE06+D3 single point (28 atoms, 24 k-points, spin-polarised): 80 min on 32 vCPUs (Intel Xeon)", "notes_on_the_results": {"notes": ["Its formation energy is from bcc K (space group Im-3m), distorted bcc Eu (space group Cmme, antiferromagnetic in the lowest state that our search found in HSE06+D3), Si (space group Fd-3m) and orthorhombic S₈ (space group Fddd)."]}}, {"method": "HSEsol", "program": "our DFT code", "values": {"formation energy": -1.41}, "volume_above_measured_percent": 0.6, "magnetic_order": "ferromagnetic, undecided", "vCPU_hours": 719, "longest_run": "Our DFT code, HSEsol relaxation (28 atoms, 24 k-points, spin-polarised, 7 steps): 4.2 h on 32 vCPUs (Intel Xeon)", "notes_on_the_results": {"notes": ["Its formation energy is from bcc K (space group Im-3m), distorted bcc Eu (space group Cmme, antiferromagnetic in the lowest state that our search found in HSEsol), Si (space group Fd-3m) and orthorhombic S₈ (space group Fddd)."]}}, {"method": "PBE0", "program": "our DFT code", "values": {"formation energy": -1.391}, "volume_above_measured_percent": 4.9, "magnetic_order": "ferromagnetic, undecided", "vCPU_hours": 183, "longest_run": "Our DFT code, PBE0 single point (28 atoms, 24 k-points, spin-polarised): 85 min on 32 vCPUs (Intel Xeon)", "notes_on_the_results": {"notes": ["Its formation energy is from bcc K (space group Im-3m), distorted bcc Eu (space group Cmme, antiferromagnetic in the lowest state that our search found in PBE0), Si (space group Fd-3m) and orthorhombic S₈ (space group Fddd)."]}}, {"method": "r²SCAN0", "program": "our DFT code", "values": {"formation energy": -1.515}, "volume_above_measured_percent": 2.9, "magnetic_order": "ferromagnetic, undecided", "vCPU_hours": 184, "longest_run": "Our DFT code, r²SCAN0 single point (28 atoms, 24 k-points, spin-polarised): 71 min on 32 vCPUs (Intel Xeon)", "notes_on_the_results": {"notes": ["Its formation energy is from bcc K (space group Im-3m), distorted bcc Eu (space group Cmme, antiferromagnetic in the lowest state that our search found in r²SCAN0), Si (space group Fd-3m) and orthorhombic S₈ (space group Fddd)."]}}, {"method": "r²SCANh", "program": "our DFT code", "values": {"formation energy": -1.493}, "volume_above_measured_percent": 4.2, "magnetic_order": "ferromagnetic, undecided", "vCPU_hours": 127, "longest_run": "Our DFT code, r²SCANh single point (28 atoms, 24 k-points, spin-polarised): 49 min on 32 vCPUs (Intel Xeon)", "notes_on_the_results": {"notes": ["Its formation energy is from bcc K (space group Im-3m), distorted bcc Eu (space group Cmme, antiferromagnetic in the lowest state that our search found in r²SCANh), Si (space group Fd-3m) and orthorhombic S₈ (space group Fddd)."]}}]}, "without_a_value": [{"methods": ["AM05 in VASP"], "why": "It ran, and gave no value of this that we count. Its report says: Elemental S couldn't be calculated in AM05, so there is no formation energy."}, {"methods": ["r²SCAN in ABINIT"], "why": "It gave no result. It was stopped before it finished."}, {"methods": ["SCAN in VASP"], "why": "Our set-up doesn't run it."}, {"methods": ["revTPSS in VASP"], "why": "Our set-up doesn't run it."}, {"methods": ["MS2 in VASP"], "why": "Our set-up doesn't run it."}, {"methods": ["r²SCAN-L in VASP"], "why": "Our set-up doesn't run it."}, {"methods": ["OFR2 in VASP"], "why": "Our set-up doesn't run it."}]}